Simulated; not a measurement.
{"formula": "Sc2Si2O7", "space_group": "C2/m", "property": "phonon spectrum", "method": {"name": "harmonic phonons by finite displacements in r²SCAN", "program": "The DFT code for the forces and phonopy 4.13 for the interpolation, with our own scripts for the force constants and sums", "known_error": "In our tests of r²SCAN on insulators without moments, the highest optical frequency at Γ, without any longitudinal shift, was typically 1.3% from the measured one (91 crystals) and the entropy at 298 K 1.2% (62), with nine in ten within about 6 and 4%, but one soft polar mode was 30% too low."}, "notes": ["The force constants are from frozen waves at 9 distinct wavevectors, on a superlattice that is at least 13 Å across.", "The LO–TO splitting is from Born charges and ε∞ found by perturbation theory with r²SCAN.", "The optical frequencies at Γ are without the shift of the longitudinal modes.", "The sums over the modes are given whether or not the crystal survives to each temperature, and leave out anharmonicity and thermal expansion.", "An instability between the calculated wavevectors could be missed, as could a weak one to a uniform strain.", "The Debye temperature is that of a Debye spectrum with the same mean frequency, and can lie far from the usual one, which rests on the sound waves.", "The dispersion's lines are in the reciprocal axes of the conventional cell, and run from Γ up to the wave that doubles the primitive cell. A point with * is interpolated, which is least sure for the lowest branches, and can make a real mode imaginary. At ζ = 0 the longitudinal modes have their shift for that direction.", "Wavevectors q are in the reciprocal axes of the conventional cell.", "The remaining notes are on the crystal's structure and ground state.", "The gap in r²SCAN is typically 20 to 30% too narrow, by our tests."], "values": {"has_imaginary_modes": false, "highest_frequency_cm-1": 1226, "optical_frequencies_at_gamma_cm-1": [139, 171, 188, 200, 250, 251, 262, 274, 323, 343, 366, 373, 388, 390, 422, 440, 487, 493, 503, 504, 539, 582, 686, 844, 880, 892, 928, 929, 944, 1159], "highest_longitudinal_frequency_at_gamma_cm-1": 1226, "frequencies_at_zone_boundary_cm-1": {"q = (1, 0, 1/2)": [88, 117, 149, 183, 187, 194, 206, 216, 235, 236, 269, 325, 341, 354, 357, 367, 417, 428, 434, 462, 509, 519, 535, 559, 573, 702, 847, 885, 902, 943, 948, 976, 1164], "q = (0, 0, 1/2)": [98, 150, 163, 166, 174, 191, 227, 255, 270, 290, 304, 335, 336, 348, 362, 372, 383, 430, 457, 474, 483, 503, 524, 540, 560, 694, 879, 888, 905, 917, 921, 1054, 1174], "q = (1/2, 1/2, 0)": [103, 108, 155, 162, 186, 196, 211, 234, 235, 283, 302, 311, 327, 357, 377, 394, 423, 428, 444, 457, 489, 492, 538, 600, 601, 670, 853, 888, 929, 932, 953, 965, 1195], "q = (1/2, 1/2, 1/2)": [111, 118, 163, 167, 195, 202, 220, 228, 244, 285, 293, 303, 319, 336, 368, 393, 413, 424, 447, 457, 489, 546, 549, 559, 574, 666, 841, 885, 899, 941, 944, 1004, 1177], "q = (1, 0, 0)": [145, 154, 163, 165, 190, 202, 204, 236, 252, 270, 291, 354, 358, 365, 377, 389, 405, 426, 463, 470, 478, 486, 486, 513, 603, 711, 864, 872, 910, 928, 961, 1011, 1167]}, "dispersion_cm-1": {"(ζ, 0, 0)": {"ζ = 0": [0, 0, 0, 139, 173, 188, 200, 250, 251, 274, 293, 323, 343, 366, 388, 390, 398, 422, 440, 487, 503, 504, 539, 582, 653, 686, 848, 880, 928, 929, 944, 944, 1212], "ζ = 1/2*": [111, 130, 132, 155, 196, 197, 207, 231, 237, 268, 269, 304, 350, 370, 385, 401, 429, 432, 456, 456, 486, 496, 515, 595, 603, 686, 856, 875, 920, 937, 951, 967, 1199], "ζ = 1": [145, 154, 163, 165, 190, 202, 204, 236, 252, 270, 291, 354, 358, 365, 377, 389, 405, 426, 463, 470, 478, 486, 486, 513, 603, 711, 864, 872, 910, 928, 961, 1011, 1167]}, "(0, ζ, 0)": {"ζ = 0": [0, 0, 0, 143, 171, 188, 200, 250, 256, 262, 274, 323, 343, 373, 388, 390, 422, 440, 455, 493, 503, 504, 516, 539, 606, 686, 844, 892, 928, 929, 944, 1029, 1159], "ζ = 1/2*": [82, 107, 126, 171, 194, 197, 212, 230, 242, 287, 302, 308, 323, 365, 382, 385, 429, 441, 452, 486, 487, 498, 507, 522, 602, 700, 853, 892, 912, 933, 948, 1021, 1163], "ζ = 1": [145, 154, 163, 165, 190, 202, 204, 236, 252, 270, 291, 354, 358, 365, 377, 389, 405, 426, 463, 470, 478, 486, 486, 513, 603, 711, 864, 872, 910, 928, 961, 1011, 1167]}, "(0, 0, ζ)": {"ζ = 0": [0, 0, 0, 139, 173, 188, 200, 250, 251, 263, 274, 343, 366, 372, 388, 390, 422, 436, 440, 487, 497, 503, 504, 539, 582, 686, 848, 880, 928, 929, 944, 1047, 1174], "ζ = 1/4*": [86, 95, 127, 149, 179, 183, 219, 233, 259, 279, 283, 341, 357, 357, 381, 384, 410, 436, 437, 486, 494, 502, 519, 520, 577, 690, 862, 887, 920, 921, 932, 1048, 1173], "ζ = 1/2": [98, 150, 163, 166, 174, 191, 227, 255, 270, 290, 304, 335, 336, 348, 362, 372, 383, 430, 457, 474, 483, 503, 524, 540, 560, 694, 879, 888, 905, 917, 921, 1054, 1174]}}, "density_of_states": {"bin_width_cm-1": 100, "percent_of_modes": [2, 15, 16, 16, 15, 11, 4, 0, 6, 10, 2, 3, 0]}, "mean_frequency_cm-1": 478, "mean_frequency_by_element_cm-1": {"Sc": 285, "Si": 589, "O": 501}, "debye_temperature_of_the_mean_frequency_K": 916, "widest_gap_cm-1": 128, "branch_groups": [{"branches": 26, "range_cm-1": [0, 711], "kinetic_energy_percent": {"O": 62, "Sc": 23, "Si": 15}}, {"branches": 6, "range_cm-1": [839, 1062], "kinetic_energy_percent": {"O": 68, "Si": 31}}, {"branches": 1, "range_cm-1": [1159, 1226], "kinetic_energy_percent": {"O": 84, "Si": 16}}], "zero_point_energy_meV_per_atom": 88.8, "vibrational_free_energy_meV_per_atom": {"50 K": 89, "100 K": 88, "200 K": 82, "298 K": 70, "600 K": 2, "1000 K": -140}, "vibrational_entropy_J_per_K_mol_atoms": {"50 K": 0.5, "100 K": 2.7, "200 K": 8.7, "298 K": 14.5, "600 K": 28.1, "1000 K": 39.8}, "isochoric_heat_capacity_J_per_K_mol_atoms": {"50 K": 1.4, "100 K": 5.5, "200 K": 12.3, "298 K": 16.5, "600 K": 21.8, "1000 K": 23.7}, "isochoric_specific_heat_at_298_K_J_per_g_K": 0.703, "mean_on_site_force_constant_N_per_m": {"Sc": 259, "Si": 722, "O": 317}, "rms_displacement_along_one_axis_at_298_K_Å": {"Sc": 0.064, "Si": 0.06, "O": 0.084}, "rms_displacement_along_one_axis_at_0_K_Å": {"Sc": 0.04, "Si": 0.04, "O": 0.056}, "rms_displacement_by_axis_at_298_K_Å": {"Sc": {"a": 0.063, "b": 0.061, "c": 0.068}, "Si": {"a": 0.059, "b": 0.065, "c": 0.057}, "O": {"a": 0.078, "b": 0.09, "c": 0.083}}}, "structure": {"cell": {"a": 6.514, "b": 8.499, "c": 4.688, "beta": 102.8}, "sites": [["Sc", "4g", 0, 0.3097, 0], ["Si", "4i", 0.224, 0, 0.408], ["O", "2c", 0, 0, 0.5], ["O", "4i", 0.3939, 0, 0.7205], ["O", "8j", 0.236, 0.1576, 0.2132]], "relaxed_in": "r²SCAN", "starting_structure": "a measured one from the Crystallography Open Database"}, "ground_state": {"method": "r²SCAN", "program": "dft", "energy_above_hull_meV_per_atom": 0, "magnetic_order": "none"}, "notes_on_the_results": {"notes": ["The zone's boundary is listed only where a wave doubles the cell. The softest mode there has 73% of its kinetic energy on O, 15% on Sc and 12% on Si. O moves furthest."]}, "run_times": {"this_property": ["r²SCAN single point, 23 runs (11 atoms, 128 k-points): 7 to 42 s each on 4 vCPUs, summing to 9.3 min.", "r²SCAN single point, 104 runs: from 7 s (22 atoms, 64 k-points) to 42 s (44 atoms, 32 k-points) on 16 vCPUs, summing to 25 min.", "r²SCAN DFPT permittivity and Born charges with their ground state (11 atoms, 80 k-points): 54 s on 16 vCPUs (AMD EPYC).", "phonopy, phonon spectrum and thermal properties from given force constants (11 atoms): 3 s on 4 vCPUs (AMD EPYC).", "phonopy, phonon density of states from given force constants (11 atoms): 2 s on 4 vCPUs (AMD EPYC).", "phonopy, phonon dispersion from given force constants (11 atoms): 1 s on 4 vCPUs (AMD EPYC).", "Together these used 7.6 vCPU-hours."]}}